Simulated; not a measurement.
{"material": "amorphous Si₉₅Al₅ oxynitride with 85% N", "family": "silicate glasses and oxynitrides", "design": {"base": "Si", "second": "Al", "second_percent": 5, "third": null, "third_percent": 0, "fourth": null, "fourth_percent": 0, "nitrogen": 85}, "nominal_atomic_percent": {"Al": 2.1, "N": 49.37, "O": 8.71, "Si": 39.82}, "method": "One cell of this glass, which learned potentials quenched from the melt and DFT then relaxed. One cell's values scatter about the glass's. Springs kept the hot anions from pairing. So fast a quench leaves more disorder than a real glass has, and the composition may really crystallise or unmix. VASP then calculated the cells in r²SCAN+rVV10 at one k-point, without spin. A cell counts as relaxed if no force is over 0.15 eV/Å. A learned potential proposes how the ions follow a strain or a field, and directions in which it slides are pinned. That can leave one cell's modulus a fifth too high. The moduli are Voigt's averages, an upper bound. Neighbours are counted within 1.32 times the cation's usual distance to its three nearest anions, and their means are over the cations. The mean bond length averages each kind of bond's median. The formation energy is from the elements' crystals and molecules, whose runs had their own cutoff and k-meshes, with no correction. The electrons' responses are plain r²SCAN's. The spectrum is of independent electrons on a finer mesh, with the empty bands raised by HSE06's shift. Tauc's line is fitted where α is 30,000 to 200,000 per cm, and no gap is given where it ends well below the cells' lowest transitions. The index is at 633 nm, from ε∞ in a finite field, with that spectrum's dispersion.", "check_against_measurements": {"summary": "Against measurements on dense films and bulk glasses of oxides and oxynitrides, this method's mean error, and its root-mean-square error in a change, were: density 1% low and 5% (45 cases); Young's modulus 18% low and 21% (29 cases); index 1% high and 3% (34 cases); dielectric constant κ 3% low and 37% (76 cases); Tauc gap 13% low and 23% (31 cases, and 1 with no value). Over amorphous materials of all sorts, they were 1% high and 2% for 50 bond lengths, and 1% high and 13% for 53 coordination numbers. No formation energy or thermal conductivity was compared.", "properties": {"density": {"bar": "met", "least_change_taken_as_resolved": "12%"}, "Young's modulus": {"bar": "missed, with an error in a change of 21% (23% among films), against a bar of 11% and 64% for predicting no change", "least_change_taken_as_resolved": "26%"}, "refractive index": {"bar": "missed, with an error in a change of 4.1% among films, against a bar of 3.5% and 19% for predicting no change", "least_change_taken_as_resolved": "7%"}, "dielectric constant κ": {"bar": "missed, with an error in a change of 37% (45% among films), against a bar of 15% and 90% for predicting no change", "least_change_taken_as_resolved": "57%"}, "Tauc gap": {"bar": "missed, with an error in a change of 23%, against a bar of 9% and 39% for predicting no change", "least_change_taken_as_resolved": "26%"}, "mean bond length": {"bar": "missed, with an error in a change of 2.7% among films, against a bar of 2% and 22% for predicting no change", "least_change_taken_as_resolved": "4%"}, "mean coordination number": {"bar": "missed, with an error in a change of 13% (15% among films), against a bar of 10% and 69% for predicting no change", "least_change_taken_as_resolved": "17%"}}}, "atoms_in_the_cell": {"Al": 2, "N": 48, "O": 9, "Si": 39}, "density_g_per_cm3": 2.905, "youngs_modulus_gpa": 204.564, "mean_coordination": 3.976, "mean_bond_length_angstrom": 1.732, "formation_energy_ev_per_atom": -1.305, "static_dielectric_constant": 8.212, "refractive_index": 1.957, "tauc_gap_ev": 4.215, "bulk_modulus_gpa": 146.985, "shear_modulus_gpa": 80.661, "electronic_dielectric_constant": 3.723, "hse06_gap_between_levels_at_gamma_ev": 3.931, "failures": [], "structure_from_the_learned_potential": {"cubic_cell_side_angstrom": 10.398, "positions_angstrom": {"Al": [[1.384, 2.337, 0.65], [4.612, 7.261, 2.423]], "N": [[2.558, 2.315, 5.392], [3.176, 6.265, 2.599], [7.133, 4.153, 1.52], [4.781, 1.699, 8.588], [7.209, 0.272, 4.223], [4.444, 1.265, 3.579], [4.712, 8.967, 3.231], [5.877, 6.063, 3.303], [0.322, 0.775, 0.774], [0.964, 7.644, 3.899], [0.467, 6.515, 1.432], [1.435, 8.855, 6.62], [8.974, 5.067, 10.062], [2.017, 10.249, 4.003], [1.987, 2.394, 9.133], [7.447, 6.922, 1.325], [7.49, 8.348, 3.688], [8.342, 1.705, 2.041], [0.889, 5.083, 8.376], [1.029, 4.045, 0.476], [6.677, 9.709, 1.467], [5.734, 1.888, 0.98], [8.569, 5.316, 7.171], [10.328, 0.222, 8.415], [4.31, 4.027, 4.298], [1.659, 8.929, 1.652], [9.962, 3.783, 5.208], [5.963, 5.222, 5.973], [0.43, 1.998, 3.401], [3.028, 10.163, 10.033], [1.601, 4.654, 3.384], [0.336, 1.207, 6.174], [9.86, 2.954, 7.907], [9.799, 9.895, 3.162], [7.032, 3.303, 4.018], [8.234, 6.089, 4.727], [6.935, 8.429, 9.265], [3.087, 5.611, 6.478], [9.506, 4.25, 2.481], [4.107, 8.802, 8.08], [5.871, 4.92, 10.126], [0.389, 6.298, 6.028], [4.644, 7.546, 0.335], [5.173, 6.569, 8.169], [4.121, 3.644, 1.743], [5.49, 1.969, 5.884], [9.525, 9.002, 5.72], [2.701, 1.456, 1.534]], "O": [[3.323, 5.077, 9.584], [3.945, 9.826, 5.682], [2.052, 7.705, 9.761], [8.205, 0.569, 10.11], [2.476, 0.537, 7.608], [9.981, 8.724, 10.297], [6.258, 10.054, 7.253], [8.09, 1.858, 6.077], [6.845, 7.729, 6.63]], "Si": [[7.406, 5.417, 0.422], [0.869, 7.886, 0.498], [0.261, 3.682, 3.624], [1.515, 6.331, 2.866], [1.452, 1.35, 4.704], [6.353, 9.525, 3.168], [3.509, 8.536, 9.683], [8.03, 3.32, 2.597], [0.513, 7.889, 5.515], [8.546, 9.497, 4.345], [6.671, 8.267, 0.443], [4.648, 5.709, 6.881], [9.521, 2.524, 6.276], [4.107, 2.436, 4.884], [9.685, 10.308, 9.96], [0.973, 9.177, 3.188], [5.977, 8.432, 7.901], [2.066, 0.02, 0.982], [7.169, 0.887, 0.98], [1.94, 4.269, 9.472], [3.013, 9.47, 6.965], [1.592, 5.68, 6.987], [0.066, 9.954, 6.819], [5.87, 4.68, 4.323], [9.522, 4.632, 8.45], [5.636, 3.662, 0.91], [3.337, 4.603, 2.999], [5.502, 1.045, 7.295], [3.301, 1.132, 8.937], [0.74, 1.729, 7.993], [3.77, 10.112, 4.065], [7.42, 6.753, 3.22], [4.7, 6.031, 9.676], [7.316, 6.232, 6.292], [9.433, 5.334, 5.65], [6.916, 1.822, 4.927], [9.849, 1.007, 2.375], [10.138, 4.998, 1.006], [4.269, 1.909, 1.983]]}}, "structure_relaxed_by_dft": {"cubic_cell_side_angstrom": 10.396, "positions_angstrom": {"Al": [[1.385, 2.328, 0.649], [4.616, 7.251, 2.411]], "N": [[2.558, 2.307, 5.394], [3.175, 6.267, 2.6], [7.135, 4.143, 1.509], [4.792, 1.722, 8.621], [7.206, 0.28, 4.219], [4.445, 1.257, 3.581], [4.71, 8.958, 3.209], [5.876, 6.058, 3.299], [0.321, 0.77, 0.771], [0.952, 7.642, 3.897], [0.473, 6.51, 1.43], [1.447, 8.85, 6.624], [8.972, 5.081, 10.069], [2.017, 10.247, 3.993], [1.989, 2.389, 9.121], [7.44, 6.928, 1.335], [7.489, 8.355, 3.685], [8.336, 1.703, 2.029], [0.882, 5.07, 8.37], [1.015, 4.029, 0.47], [6.669, 9.703, 1.456], [5.734, 1.889, 0.981], [8.559, 5.328, 7.175], [10.341, 0.223, 8.422], [4.308, 4.024, 4.293], [1.658, 8.925, 1.645], [9.955, 3.788, 5.216], [5.958, 5.217, 5.966], [0.413, 1.997, 3.417], [3.033, 10.158, 10.021], [1.599, 4.655, 3.384], [0.335, 1.214, 6.183], [9.834, 2.959, 7.918], [9.791, 9.893, 3.154], [7.028, 3.3, 4.013], [8.223, 6.1, 4.731], [6.959, 8.407, 9.259], [3.078, 5.573, 6.457], [9.5, 4.248, 2.486], [4.144, 8.806, 8.083], [5.863, 4.936, 10.14], [0.385, 6.299, 6.026], [4.669, 7.554, 0.338], [5.137, 6.546, 8.16], [4.121, 3.643, 1.749], [5.486, 1.98, 5.89], [9.536, 9.019, 5.718], [2.697, 1.45, 1.532]], "O": [[3.311, 5.066, 9.61], [3.957, 9.775, 5.659], [2.069, 7.697, 9.756], [8.202, 0.561, 10.101], [2.525, 0.523, 7.583], [9.984, 8.711, 10.289], [6.275, 10.093, 7.274], [8.084, 1.863, 6.078], [6.819, 7.736, 6.621]], "Si": [[7.402, 5.424, 0.429], [0.88, 7.878, 0.494], [0.258, 3.684, 3.631], [1.515, 6.335, 2.869], [1.45, 1.346, 4.704], [6.348, 9.532, 3.162], [3.528, 8.535, 9.678], [8.025, 3.314, 2.594], [0.514, 7.889, 5.519], [8.543, 9.5, 4.344], [6.647, 8.256, 0.436], [4.636, 5.693, 6.868], [9.514, 2.53, 6.281], [4.106, 2.437, 4.888], [9.682, 10.294, 9.954], [0.968, 9.176, 3.183], [6.004, 8.475, 7.9], [2.068, 0.015, 0.971], [7.164, 0.881, 0.975], [1.93, 4.261, 9.47], [3.037, 9.452, 6.958], [1.585, 5.666, 6.979], [0.083, 9.958, 6.828], [5.87, 4.674, 4.315], [9.512, 4.641, 8.457], [5.634, 3.661, 0.907], [3.334, 4.606, 3.002], [5.522, 1.094, 7.322], [3.308, 1.126, 8.925], [0.717, 1.75, 8.011], [3.77, 10.097, 4.054], [7.412, 6.76, 3.215], [4.685, 6.026, 9.671], [7.302, 6.234, 6.294], [9.422, 5.342, 5.652], [6.907, 1.824, 4.927], [9.844, 1.009, 2.374], [10.138, 4.993, 1.015], [4.264, 1.907, 1.983]]}}, "run_times": ["melt and quench on the learned potential PET-MAD-S 1.6 (with VASP's single points, to correct its pressure), 6 runs (98 to 100 atoms): 6,793 to 10,502 s each on 4 vCPUs (AMD EPYC).", "r²SCAN+rVV10 relaxation in VASP, 6 runs (98 to 100 atoms): 164 to 418 s each on 16 vCPUs (AMD EPYC, Intel Xeon).", "r²SCAN response to a field in VASP, 4 runs (98 to 100 atoms): 452 to 946 s each on 16 vCPUs (AMD EPYC, Intel Xeon).", "r²SCAN+rVV10 force constants in VASP, 4 runs (98 to 100 atoms): 332 to 549 s each on 16 vCPUs (AMD EPYC, Intel Xeon).", "r²SCAN+rVV10 elastic constants in VASP, 6 runs (98 to 100 atoms): 464 to 794 s each on 16 vCPUs (AMD EPYC, Intel Xeon).", "HSE06 levels in VASP, 4 runs (98 to 100 atoms): 92 to 122 s each on 16 vCPUs (AMD EPYC, Intel Xeon).", "r²SCAN optical spectrum in VASP, 4 runs (98 to 100 atoms): 408 to 471 s each on 16 vCPUs (AMD EPYC)."]}